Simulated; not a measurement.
{"formula": "C10H14MnO12", "space_group": "C2/c", "property": "magnetic ground state among collinear orders", "method": {"name": "r²SCAN+U+rVV10 (U = 1.7 eV on Mn)", "program": "dft", "known_error": "On oxides and halides with a U in our tests, it told rightly whether a magnet has a net moment or is an antiferromagnet in 158 of 184, missed measured ordered moments by 0.3 μB on average, and gave an order to 10 of 11 that really have none. Its competing phases and elements may have used any of our builds. Put on one zero, their energies agreed within 0.13 meV per atom in nine of ten, but about one magnetic run in fifty ended in another state."}, "notes": ["The moments are spins alone, and a site's is that within a sphere whose radius is about 0.4 of its atom's shortest bond.", "In our tests on oxides of divalent Mn or Ni, the gap in r²SCAN with a U was mostly too narrow, by up to 1.8 eV."], "caution": "Some of these results are doubtful; see the notes after them.", "structure": {"cell": {"a": 11.775, "b": 12.903, "c": 8.816, "beta": 95.88}, "sites": [["Mn", "4e", 0, 0.1538, 0.25], ["H", "8f", 0.1202, 0.4909, 0.2172], ["H", "8f", 0.1065, 0.0431, 0.0357], ["H", "8f", 0.106, 0.0287, 0.6828], ["H", "8f", 0.1356, 0.2121, 0.5184], ["H", "8f", 0.0702, 0.4, 0.3496], ["H", "8f", 0.2068, 0.1498, 0.4111], ["H", "8f", 0.2192, 0.4206, 0.3452], ["C", "8f", 0.1109, 0.2806, 1.0038], ["C", "8f", 0.1221, 0.2108, 0.8716], ["C", "8f", 0.1299, 0.3681, 0.9092], ["C", "8f", 0.14, 0.3041, 0.7762], ["C", "8f", 0.1354, 0.4564, 0.3299], ["O", "8f", 0.091, 0.2716, 0.1389], ["O", "8f", 0.1052, 0.0426, 0.1462], ["O", "8f", 0.1173, 0.1166, 0.8495], ["O", "8f", 0.1303, 0.465, 0.9474], ["O", "8f", 0.1311, 0.1527, 0.4474], ["O", "8f", 0.154, 0.3181, 0.6396]], "relaxed_in": "r²SCAN+U+rVV10 (U = 1.7 eV on Mn)", "starting_structure": "a measured one from the Crystallography Open Database"}, "values": {"magnetic_order": "ferromagnetic", "kind_of_order_is_decided_in_this_method": false, "net_moment_μB_per_formula_unit": 5.0, "magnetisation_T": 0.17, "site_moments_μB": {"Mn": 4.27}, "list_of_orders": [{"order": "spins opposed in all of the Mn–Mn pairs at 5.93 Å and all at 7.41 Å", "energy_meV_per_magnetic_atom": -0.1}, {"order": "spins opposed in all of the Mn–Mn pairs at 5.93 Å and half at 7.41 Å", "energy_meV_per_magnetic_atom": -0.1}, {"order": "spins opposed in all of the Mn–Mn pairs at 5.93 Å and none at 7.41 Å", "energy_meV_per_magnetic_atom": -0.1}, {"order": "spins opposed in half of the Mn–Mn pairs at 5.93 Å and none at 7.41 Å", "energy_meV_per_magnetic_atom": -0.1}, {"order": "parallel spins", "energy_meV_per_magnetic_atom": 0}]}, "ground_state": {"method": "r²SCAN+U+rVV10", "program": "dft", "energy_above_hull_meV_per_atom": 245}, "notes_on_the_results": {"notes": ["By their coarse meshes of k-points, the list's energies can be several meV off.", "The lowest orders that were compared lie within 1 meV per magnetic atom of each other, so in this method the crystal would order only below about 10 K, if at all, unless other pairs of spins couple more strongly.", "Its volume ends 9% smaller and its cell's a ends 6% shorter than in the measured structure from which it began. The calculation leaves out thermal and zero-point expansion.", "The magnetic order is undecided, since the lowest states are too close to rank with confidence. One of them has opposed spins and no net moment, and the values are for another.", "No state is clearly lower than this one, of those found from nine collinear starts. The list's distances and energies, per Mn, are from rougher runs with fewer k-points, on the structure relaxed from parallel spins. With the full k-points, and relaxed only where that promised a gain, the best other state lies 0.1 meV per Mn lower. That is so slight that parallel spins are shown by convention. In the rougher runs, an opposed order at −0.1 meV per Mn has a gap in r²SCAN+U+rVV10 that is 0.06 eV wider than parallel spins'. The list leaves out further states, from 0.0 up."]}}